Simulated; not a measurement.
{"formula": "Ca12MgAg5", "space_group": "Immm", "property": "orbital make-up of the electronic states", "method": {"name": "r²SCAN, with Löwdin's projections of the states", "program": "our DFT code", "known_error": "In our tests on 61 crystals, our DFT code and VASP agreed within 0.05 eV on a centre and 1 point on a share nine times in ten, but another choice of orbitals often changes a share by 10 to 60% of itself, and typically moves a centre by 0.1 eV, or by 0.3 for an early metal's d and 0.7 for a metal's p."}, "notes": ["Our DFT code projects the states on free atoms' orbitals, made orthogonal by Löwdin's method, and our own script averages over energy, so counts and shares are approximate.", "A shell's centre is the mean energy of the middle 80% of its filled states, over all its element's atoms, and its marks are the means around their 10% and 90% points. Its count includes its share of the bonds, so a formally empty shell has one too.", "Energies are from the Fermi level, and states are counted down to −12 eV. A shell may have gaps between its marks, so its centre is a mean and needn't be a level. Weight in a distant band can pull a mark far out, and the centre too.", "Densities of states are of both spins, and are converged to about 5%, except beside narrow peaks and in dips. Those at the Fermi level are averaged over about 0.1 eV, so beside a steep edge they take in its tail.", "The empty d shell of Ca is projected on for the shares, and not for the counts.", "The d shell of Ca is wide enough to take in part of the neighbours' states, so its weight at the Fermi level can be too high."], "caution": "Some of these results are doubtful; see the notes after them.", "structure": {"cell": {"a": 9.967, "b": 10.224, "c": 11.36}, "sites": [["Ca", "8l", 0, 0.1918, 0.2662], ["Ca", "8m", 0.3045, 0, 0.1699], ["Ca", "8n", 0.2172, 0.3191, 0], ["Mg", "2a", 0, 0, 0], ["Ag", "2c", 0.5, 0.5, 0], ["Ag", "4h", 0, 0.3475, 0.5], ["Ag", "4j", 0.5, 0, 0.3753]], "relaxed_in": "r²SCAN", "starting_structure": "a calculated one from the Alexandria database"}, "values": {"filled_shells": {"Ag 4d": {"electrons_per_atom": 9.9, "centre_eV": -5.09, "lower_mark_eV": -5.5, "upper_mark_eV": -4.7}}, "states_at_the_fermi_level_per_eV_per_atom": 0.84, "mean_states_per_eV_per_atom_in_ranges_from_the_fermi_level": {"−1.5 to 0 eV": 0.51, "−0.3 to 0 eV": 0.73, "0 to 0.3 eV": 0.9, "0 to 1.5 eV": 0.93}, "shares_at_the_fermi_level_percent": {"Ca 3d": 56, "Ag 4d": 1, "the rest": 43}, "states_at_the_fermi_level_per_eV_per_atom_of_its_element": {"Ca 3d": 0.71, "Ag 4d": 0.025}}, "ground_state": {"method": "r²SCAN", "program": "our DFT code", "energy_above_hull_meV_per_atom": 19, "magnetic_order": "none"}, "notes_on_the_results": {"notes": ["Within 1.5 eV of the Fermi level the density of states, per eV and atom and averaged over about 0.1 eV, is highest (1.21) at the upper end of that range. Within 1.5 eV of the Fermi level it is lowest (0.35) at −1.15 eV.", "The rest of the states lies in shells that aren't named, such as most elements' outer s, or in no orbital, as between the atoms. At the Fermi level it is so large that the named shells are a poor description. Most metals' empty p shells aren't projected on, so their neighbours' counts and shares take in part of that weight."]}, "run_times": {"this_property": ["Our DFT code, r²SCAN single point with density of states, 2 runs (18 atoms, 5×5×5 k-mesh, 9×9×9 k-mesh for the density of states): 67 to 86 s each on 16 vCPUs (AMD EPYC).", "Of these, the runs added for the analysis of the shells (methods run: r²SCAN) used 18 vCPU-minutes.", "Of these, the runs added for the analysis of the Fermi level (methods run: r²SCAN) used 23 vCPU-minutes.", "A calculation may also rest on runs that weren't added for it."]}}